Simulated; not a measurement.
{"formula": "Y4SbAsS2", "space_group": "P2/m", "property": "relaxed structure and formation energy", "method": {"name": "r²SCAN", "program": "dft", "known_error": "On compounds other than oxides and halides in our tests, it missed measured formation enthalpies by 0.06 eV per atom and volumes by 1.6% on average. Its competing phases and elements may have used any of our builds. Put on one zero, their energies agreed within 0.13 meV per atom in nine of ten, but about one magnetic run in fifty ended in another state."}, "notes": ["A learned potential took the relaxation's first steps, and DFT finished it. No distortion of lower symmetry was looked for, except any that an order of spins or orbitals brings, so the crystal may be unstable against one.", "The values with spin–orbit coupling rest on a further run, with no atom moved. All the others leave it out.", "The hull is built from a list of measured and predicted phases of these elements, in the same method. Most of those were relaxed by a learned potential and then loosely by DFT, which in a few left the potential's cell as it was.", "In our tests the cohesive energies of 22 transition metals missed by 0.4 eV per atom on average, and a compound carries its elements' errors in proportion.", "The states at the Fermi level are averaged over about 0.1 eV.", "A label such as Y1 counts that element's sites, in the structure's order.", "Our list of phases has no other structure of this formula, so none was compared."], "structure": {"cell": {"a": 7.047, "b": 4.09, "c": 7.121, "beta": 109.55}, "sites": [["Y", "2m", 0.256, 0, 0.7412], ["Y", "2n", 0.2657, 0.5, 0.2667], ["Sb", "1a", 0, 0, 0], ["As", "1f", 0, 0.5, 0.5], ["S", "1e", 0.5, 0.5, 0], ["S", "1g", 0.5, 0, 0.5]], "relaxed_in": "r²SCAN", "before_relaxation": {"source": "a calculated one from the Alexandria database", "space_group": "P2/m", "cell": {"a": 7.067, "b": 4.099, "c": 7.131, "beta": 109.58}, "sites": [["Y", "2m", 0.2577, 0, 0.7418], ["Y", "2n", 0.2678, 0.5, 0.2681], ["Sb", "1a", 0, 0, 0], ["As", "1f", 0, 0.5, 0.5], ["S", "1e", 0.5, 0.5, 0], ["S", "1g", 0.5, 0, 0.5]]}}, "values": {"formation_energy_eV_per_atom": -1.911, "energy_above_hull_meV_per_atom": 43, "cohesive_energy_eV_per_atom": 5.39, "band_gap_eV": 0.0, "states_at_fermi_level_per_eV_per_atom": 0.34, "unenhanced_sommerfeld_coefficient_mJ_per_K2_per_mol_of_atoms": 0.81, "density_g_per_cm3": 5.29, "volume_Å3_per_atom": 24.18, "magnetic_order": "none", "formation_energy_with_spin_orbit_eV_per_atom": -1.912, "band_gap_with_spin_orbit_eV": 0.0, "states_at_fermi_level_with_spin_orbit_per_eV_per_atom": 0.34, "dimensions_of_bonding": 3, "is_polar": false, "nearest_neighbours_Å": {"Y–S": 2.8, "Y–As": 2.88, "Y–Sb": 2.98}, "neighbours": {"Y1": "3 S (1 at 2.81 and 2 at 2.90 Å), 2 As at 2.88 Å and 1 Sb at 2.98 Å", "Y2": "3 S (2 at 2.80 and 1 at 2.90 Å), 1 As at 2.89 Å and 2 Sb at 2.99 Å [YS₃As, with angles of 91, 92, 94 and 175°]", "Sb": "6 Y (2 at 2.98 and 4 at 2.99 Å) [octahedron, angles 86 to 94°]", "As": "6 Y (4 at 2.88 and 2 at 2.89 Å)", "S1": "6 Y at 2.90 Å", "S2": "6 Y (4 at 2.80 and 2 at 2.81 Å)"}, "shortest_distances_of_other_pairs_Å": {"Y–Y": 3.82}, "lowest_mixture_of_other_formulas": [{"formula": "Y3AsS2", "space_group": "Immm", "share_of_atoms": 0.75, "formation_energy_eV_per_atom": -2.14, "structure_is_from": "Alexandria"}, {"formula": "YSb", "space_group": "Fm-3m", "share_of_atoms": 0.25, "formation_energy_eV_per_atom": -1.399, "structure_is_from": "the Materials Project"}], "energy_above_that_mixture_meV_per_atom": 43}, "notes_on_the_results": {"notes": ["Through its 2 As and 3 S, Y1 shares edges with 8 Y, and corners with 9 Y (Y–As/S–Y 93 to 180°). Through its 1 As and 3 S, Y2 shares edges with 5 Y, and corners with 10 Y (Y–S/As–Y 93 to 180°). That count leaves out Sb.", "The formation energy is relative to hcp Y (ferromagnetic in r²SCAN, unlike the real metal; the moments lower that metal by about 40 meV per Y atom), rhombohedral Sb, black As (not its usual form) and orthorhombic S₈.", "No lower state came from starting with parallel spins."]}, "run_times": {"relaxation_and_ground_state": ["The learned potential PET-MAD, first guess at the structure, which DFT may not use (8 atoms): 14 s on 4 vCPUs (AMD EPYC).", "r²SCAN single point, 4 runs (8 atoms): from 12 s (168 k-points, light settings) to 23 s (168 k-points, spin-polarised, light settings) on 4 vCPUs (AMD EPYC), summing to 77 s.", "r²SCAN single point (8 atoms, 432 k-points): 12 s on 16 vCPUs (AMD EPYC).", "r²SCAN relaxation (8 atoms, 224 k-points, 4 steps): 12 s on 16 vCPUs (AMD EPYC).", "r²SCAN single point with band energies (8 atoms, 240 k-points, bands at 324 k-points): 11 s on 16 vCPUs (AMD EPYC).", "r²SCAN single point with density of states (8 atoms, 96 k-points, 768-point k-mesh for the density of states): 8 s on 16 vCPUs (AMD EPYC).", "r²SCAN+SOC single point with density of states (8 atoms, 96 k-points, 768-point k-mesh for the density of states): 34 s on 16 vCPUs (AMD EPYC).", "Together these used 27 vCPU-minutes."]}}